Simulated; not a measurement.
{"formula": "Fr2NaInCl6", "space_group": "Fm-3m", "property": "electric field gradients and quadrupole couplings", "method": {"name": "r²SCAN+rVV10", "program": "dft", "known_error": "In our tests on 74 crystals, 83 quadrupole couplings of various elements lay typically 10% from the measured ones, and within 25% four times in five, though small ones can be far off."}, "notes": ["The gradients are for atoms at rest. Vzz is the tensor's principal value of largest size. A coupling is the size of eQVzz/h, for the isotope's tabulated quadrupole moment Q (Stone, IAEA, INDC(NDS)-0833, 2021).", "Spin–orbit coupling is left out, which can move the gradients at and beside In. In our tests it moved some heavy elements' by next to nothing, and Bi's in Bi₂Se₃ by over half.", "The remaining notes are on the crystal's structure and ground state.", "Nearly all the compounds of Fr from which the hull is built are copies of like elements' compounds, so a missing competing phase is likelier than usual.", "The gap of a halide in r²SCAN+rVV10 is typically 25 to 35% too narrow, by our tests."], "values": {"sites": {"Fr": {"Vzz_1e21_V_per_m2": 0.0}, "Na": {"Vzz_1e21_V_per_m2": 0.0}, "In": {"Vzz_1e21_V_per_m2": 0.0}, "Cl": {"Vzz_1e21_V_per_m2": 11.8, "asymmetry": 0.0, "Vzz_axis": "along ⟨100⟩ (along its bonds to In and Na)", "isotope": "35Cl", "quadrupole_coupling_size_MHz": 23.3, "highest_NQR_line_MHz": 11.7}}}, "structure": {"cell": {"a": 10.538}, "sites": [["Fr", "8c", 0.25, 0.25, 0.25], ["Na", "4a", 0, 0, 0], ["In", "4b", 0.5, 0.5, 0.5], ["Cl", "24e", 0.2604, 0, 0]], "relaxed_in": "r²SCAN+rVV10", "starting_structure": "a guess, made by putting other elements into another crystal's structure, with its cell estimated from like compounds, by learned potentials and a fit to DFT's volumes"}, "ground_state": {"method": "r²SCAN+rVV10", "program": "dft", "energy_above_hull_meV_per_atom": 0, "magnetic_order": "none"}, "notes_on_the_results": {"notes": ["Among the atoms of Cl, Vzz lies along 3 different directions.", "By Löwdin's projections, Cl's p orbital along the axis of Vzz holds 1.73 electrons, and the two across it 1.94 each on average. These counts move charge from anions to cations, so they compare only between sites with like neighbours, and to about 0.03 electron. In our tests such counts followed large changes of a gradient, but not always those of about 10%."]}, "run_times": {"this_property": ["r²SCAN+rVV10 single point with electric field gradients (10 atoms, 5×5×5 k-mesh): 19 s on 4 vCPUs (Intel Xeon).", "r²SCAN+rVV10 single point (10 atoms, 5×5×5 k-mesh): 22 s on 4 vCPUs (Intel Xeon).", "Together these used 2.7 vCPU-minutes."]}}